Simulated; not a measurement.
{"material": "amorphous Si₆₁Ti₁₈P₁₄Zr₇ oxide", "family": "silicate glasses and oxynitrides", "design": {"base": "Si", "second": "Zr", "second_percent": 7, "third": "P", "third_percent": 14, "fourth": "Ti", "fourth_percent": 18, "nitrogen": 0}, "nominal_atomic_percent": {"O": 67.43, "P": 4.56, "Si": 19.87, "Ti": 5.86, "Zr": 2.28}, "method": "The learned potential PET-MAD-S 1.6 cooled 6 melts of about 99 atoms (starting temperature 3600 to 4200 K) at 79 to 92 K/ps, with its pressure corrected to DFT's, to 45% of their starting temperature, and then to 300 K in a few ps. r²SCAN+rVV10 then relaxed each glass's atoms and volume at 0 K. Springs kept the hot anions from pairing. So fast a quench leaves more disorder than a real glass has, and the composition may really crystallise or unmix. VASP then calculated the cells in r²SCAN+rVV10 at one k-point, without spin. A cell counts as relaxed if no force is over 0.15 eV/Å. A learned potential proposes how the ions follow a strain or a field, and directions in which it slides are pinned. That can leave one cell's modulus a fifth too high. The moduli are Voigt's averages, an upper bound. Neighbours are counted within 1.32 times the cation's usual distance to its three nearest anions, and their means are over the cations. The mean bond length averages each kind of bond's median. The formation energy is from the elements' crystals and molecules, whose runs had their own cutoff and k-meshes, with no correction. The electrons' responses are plain r²SCAN's. The spectrum is of independent electrons on a finer mesh, with the empty bands raised by HSE06's shift. Tauc's line is fitted where α is 30,000 to 200,000 per cm, and no gap is given where it ends well below the cells' lowest transitions. The index is at 633 nm, from ε∞ in a finite field, with that spectrum's dispersion.", "check_against_measurements": {"summary": "Against measurements on dense films and bulk glasses of oxides and oxynitrides, this method's mean error, and its root-mean-square error in a change, were: density 1% low and 5% (45 cases); Young's modulus 18% low and 21% (29 cases); index 1% high and 3% (34 cases); dielectric constant κ 3% low and 37% (76 cases); Tauc gap 13% low and 23% (31 cases, and 1 with no value). Over amorphous materials of all sorts, they were 1% high and 2% for 50 bond lengths, and 1% high and 13% for 53 coordination numbers. No formation energy or thermal conductivity was compared.", "properties": {"density": {"bar": "met", "least_change_taken_as_resolved": "12%"}, "Young's modulus": {"bar": "missed, with an error in a change of 21% (23% among films), against a bar of 11% and 64% for predicting no change", "least_change_taken_as_resolved": "26%"}, "refractive index": {"bar": "missed, with an error in a change of 4.1% among films, against a bar of 3.5% and 19% for predicting no change", "least_change_taken_as_resolved": "7%"}, "dielectric constant κ": {"bar": "missed, with an error in a change of 37% (45% among films), against a bar of 15% and 90% for predicting no change", "least_change_taken_as_resolved": "57%"}, "Tauc gap": {"bar": "missed, with an error in a change of 23%, against a bar of 9% and 39% for predicting no change", "least_change_taken_as_resolved": "26%"}, "mean bond length": {"bar": "missed, with an error in a change of 2.7% among films, against a bar of 2% and 22% for predicting no change", "least_change_taken_as_resolved": "4%"}, "mean coordination number": {"bar": "missed, with an error in a change of 13% (15% among films), against a bar of 10% and 69% for predicting no change", "least_change_taken_as_resolved": "17%"}}}, "density_g_per_cm3": {"mean": 2.644, "standard_error": 0.034, "cells": 6}, "youngs_modulus_gpa": {"mean": 62.529, "standard_error": 3.627, "cells": 5}, "refractive_index": {"mean": 1.628, "standard_error": 0.013, "cells": 4}, "static_dielectric_constant": {"mean": 5.778, "standard_error": 0.143, "cells": 4}, "tauc_gap_ev": {"mean": 4.67, "standard_error": 0.055, "cells": 4}, "mean_coordination": {"mean": 4.289, "standard_error": 0.033, "cells": 6}, "mean_bond_length_angstrom": {"mean": 1.701, "standard_error": 0.005, "cells": 6}, "formation_energy_ev_per_atom": {"mean": -2.96, "standard_error": 0.01, "cells": 6}, "reuss_lower_bound_on_youngs_modulus_gpa": 54.242, "neighbours": {"O": {"P": {"number": 0.259, "median_distance_angstrom": 1.537}, "Si": {"number": 1.187, "median_distance_angstrom": 1.62}, "Ti": {"number": 0.429, "median_distance_angstrom": 1.855}, "Zr": {"number": 0.2, "median_distance_angstrom": 2.059}}, "P": {"O": {"number": 4.0, "median_distance_angstrom": 1.537}}, "Si": {"O": {"number": 4.0, "median_distance_angstrom": 1.62}}, "Ti": {"O": {"number": 4.914, "median_distance_angstrom": 1.855}}, "Zr": {"O": {"number": 5.714, "median_distance_angstrom": 2.059}}}, "spectrum": {"note": "Near and below the gap it includes the defect states that so fast a quench leaves.", "photon_energy_ev": [3.7, 4.2, 4.7, 5.2, 5.7, 6.2, 6.7, 7.2, 7.7], "epsilon_2": [0.0, 0.001, 0.021, 0.2, 0.73, 1.138, 1.194, 1.293, 1.417]}, "notes_on_the_results": {"remarks": ["Cell 3 gave no elastic constants. They came out unstable, which this method's noise can cause.", "HSE06's highest filled and lowest empty levels at Γ, which may be a defect's, lie 4.29, 4.00, 4.30, 4.77 eV apart in the cells. It puts the six levels on each side of the gap 1.31 eV further apart, on average, than r²SCAN does.", "Tauc's line is fitted to the cells' mean r²SCAN spectrum of independent electrons, raised by that much, where α is 30,000 to 200,000 cm⁻¹. α first reaches 10,000 cm⁻¹ at 5.05 eV and 100,000 cm⁻¹ at 5.70 eV.", "The cells' own indices are 1.618, 1.666, 1.608, 1.621, and those cells' mean density is 2.625 g/cm³."]}, "run_times": ["melt and quench on the learned potential PET-MAD-S 1.6 (with VASP's single points, to correct its pressure), 6 runs (98 to 102 atoms): 6,353 to 11,999 s each on 4 vCPUs (AMD EPYC).", "r²SCAN+rVV10 relaxation in VASP, 6 runs (98 to 102 atoms): 330 to 1,077 s each on 16 vCPUs (AMD EPYC).", "r²SCAN response to a field in VASP, 4 runs (98 to 102 atoms): 1,344 to 2,143 s each on 16 vCPUs (AMD EPYC).", "r²SCAN+rVV10 force constants in VASP, 4 runs (98 to 102 atoms): 536 to 916 s each on 16 vCPUs (AMD EPYC).", "r²SCAN+rVV10 elastic constants in VASP, 5 runs (98 to 101 atoms): 759 to 1,247 s each on 16 vCPUs (AMD EPYC, Intel Xeon).", "HSE06 levels in VASP, 4 runs (98 to 102 atoms): 136 to 199 s each on 16 vCPUs (AMD EPYC, Intel Xeon).", "r²SCAN optical spectrum in VASP, 4 runs (98 to 102 atoms): 550 to 1,070 s each on 16 vCPUs (AMD EPYC).", "r²SCAN response to a field in VASP (again, by damped steps, as the Born charges had missed their sum rule), 2 runs (98 to 102 atoms): 1,804 to 2,751 s each on 16 vCPUs (AMD EPYC).", "r²SCAN+rVV10 elastic constants in VASP, with no result: 993 s on 16 vCPUs (AMD EPYC)."]}